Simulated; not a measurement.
{"formula": "Zr2SeS3", "space_group": "Pmn2_1", "property": "phonon spectrum", "method": {"name": "harmonic phonons by finite displacements in r²SCAN+rVV10", "program": "The DFT code for the forces and phonopy 4.13 for the interpolation, with our own scripts for the force constants and sums", "known_error": "In our tests of r²SCAN on insulators without moments, the highest optical frequency at Γ, without any longitudinal shift, was typically 1.3% from the measured one (91 crystals) and the entropy at 298 K 1.2% (62), with nine in ten within about 6 and 4%, but one soft polar mode was 30% too low."}, "notes": ["The force constants are from frozen waves at 8 distinct wavevectors, on a superlattice that is at least 7 Å across.", "The LO–TO splitting is from Born charges and ε∞ found by perturbation theory with r²SCAN.", "The sums over the modes are given whether or not the crystal survives to each temperature, and leave out anharmonicity and thermal expansion.", "An instability between the calculated wavevectors could be missed, as could a weak one to a uniform strain.", "The Debye temperature is that of a Debye spectrum with the same mean frequency, and can lie far from the usual one, which rests on the sound waves.", "The dispersion's lines are in the reciprocal axes of the conventional cell, and run from Γ up to the wave that doubles the primitive cell. A point with * is interpolated, which is least sure for the lowest branches, and can make a real mode imaginary. At ζ = 0 the longitudinal modes have their shift for that direction. On a superlattice under 10 Å across, a low mode with * can be off by half or more, as one was in our test of HfVGe.", "Wavevectors q are in the reciprocal axes of the conventional cell."], "caution": "Some of these results are doubtful; see the notes after them.", "values": {"has_imaginary_modes": false, "highest_frequency_cm-1": 339, "optical_frequencies_at_gamma_cm-1": [22, 22, 52, 65, 65, 104, 104, 124, 125, 139, 139, 167, 169, 177, 178, 206, 208, 228, 229, 230, 231, 248, 249, 256, 258, 287, 289, 310, 311, 317, 320, 322, 339], "frequencies_at_zone_boundary_cm-1": {"q = (0, 0, 1/2)": [16, 16, 16, 16, 36, 36, 65, 65, 104, 104, 124, 124, 139, 139, 168, 168, 178, 178, 207, 207, 229, 229, 231, 231, 249, 249, 257, 257, 288, 288, 311, 311, 319, 319, 338, 338], "q = (0, 1/2, 0)": [43, 46, 54, 56, 74, 76, 80, 80, 125, 125, 129, 129, 132, 133, 185, 187, 194, 194, 219, 221, 229, 229, 246, 247, 255, 255, 289, 294, 296, 302, 304, 307, 310, 319, 331, 338], "q = (0, 1/2, 1/2)": [46, 46, 54, 54, 75, 75, 80, 80, 125, 125, 129, 129, 132, 132, 186, 186, 194, 194, 220, 220, 229, 229, 247, 247, 255, 255, 292, 292, 298, 298, 304, 304, 319, 319, 332, 332], "q = (1/2, 0, 1/2)": [62, 62, 63, 63, 125, 125, 138, 138, 150, 150, 169, 169, 173, 173, 188, 188, 211, 211, 235, 235, 242, 242, 247, 247, 249, 249, 284, 284, 302, 302, 305, 305, 308, 308, 312, 312], "q = (1/2, 0, 0)": [62, 62, 63, 63, 125, 125, 138, 138, 150, 150, 169, 169, 173, 173, 188, 188, 211, 211, 235, 235, 242, 242, 247, 247, 249, 249, 284, 284, 302, 302, 305, 305, 308, 308, 313, 313], "q = (1/2, 1/2, 0)": [65, 65, 65, 65, 103, 103, 105, 105, 138, 138, 154, 154, 161, 161, 184, 184, 215, 215, 221, 221, 224, 224, 249, 249, 253, 253, 269, 269, 304, 304, 308, 308, 316, 316, 321, 321], "q = (1/2, 1/2, 1/2)": [65, 65, 65, 65, 103, 103, 105, 105, 138, 138, 154, 154, 162, 162, 184, 184, 215, 215, 221, 221, 224, 224, 249, 249, 253, 253, 269, 269, 304, 304, 308, 308, 317, 317, 320, 320]}, "dispersion_cm-1": {"(ζ, 0, 0)": {"ζ = 0": [0, 0, 0, 22, 22, 52, 65, 65, 104, 104, 124, 139, 139, 145, 167, 169, 179, 206, 208, 223, 228, 229, 230, 248, 249, 256, 258, 287, 289, 311, 311, 317, 320, 322, 325, 339], "ζ = 1/4*": [56, 61, 62, 70, 76, 77, 131, 134, 147, 148, 152, 152, 166, 168, 175, 175, 211, 212, 219, 220, 240, 241, 247, 248, 256, 259, 286, 289, 293, 296, 300, 304, 307, 307, 313, 327], "ζ = 1/2": [62, 62, 63, 63, 125, 125, 138, 138, 150, 150, 169, 169, 173, 173, 188, 188, 211, 211, 235, 235, 242, 242, 247, 247, 249, 249, 284, 284, 302, 302, 305, 305, 308, 308, 313, 313]}, "(0, ζ, 0)": {"ζ = 0": [0, 0, 0, 22, 22, 52, 65, 65, 104, 104, 124, 125, 139, 167, 168, 177, 179, 184, 208, 225, 229, 230, 231, 248, 249, 256, 258, 287, 289, 306, 311, 317, 320, 322, 332, 339], "ζ = 1/4*": [24, 43, 48, 54, 57, 61, 73, 76, 97, 98, 127, 127, 157, 162, 181, 182, 182, 189, 223, 225, 230, 231, 247, 248, 249, 255, 261, 286, 290, 304, 307, 313, 320, 325, 328, 337], "ζ = 1/2": [43, 46, 54, 56, 74, 76, 80, 80, 125, 125, 129, 129, 132, 133, 185, 187, 194, 194, 219, 221, 229, 229, 246, 247, 255, 255, 289, 294, 296, 302, 304, 307, 310, 319, 331, 338]}, "(0, 0, ζ)": {"ζ = 0": [0, 0, 0, 22, 22, 52, 65, 65, 104, 104, 124, 125, 139, 139, 167, 169, 177, 179, 206, 208, 228, 230, 230, 231, 248, 249, 256, 258, 287, 290, 311, 311, 317, 320, 338, 339], "ζ = 1/4*": [8, 9, 19, 20, 21, 48, 65, 65, 104, 104, 124, 125, 139, 139, 167, 169, 177, 178, 206, 208, 228, 230, 231, 231, 249, 249, 256, 258, 287, 289, 311, 311, 318, 320, 338, 339], "ζ = 1/2": [16, 16, 16, 16, 36, 36, 65, 65, 104, 104, 124, 124, 139, 139, 168, 168, 178, 178, 207, 207, 229, 229, 231, 231, 249, 249, 257, 257, 288, 288, 311, 311, 319, 319, 338, 338]}}, "density_of_states": {"bin_width_cm-1": 20, "percent_of_modes": [0, 1, 4, 9, 3, 4, 5, 7, 8, 3, 6, 9, 12, 2, 9, 13, 4]}, "mean_frequency_cm-1": 201, "mean_frequency_by_element_cm-1": {"Zr": 153, "Se": 150, "S": 249}, "debye_temperature_of_the_mean_frequency_K": 385, "widest_gap_cm-1": 0, "zero_point_energy_meV_per_atom": 37.3, "vibrational_free_energy_meV_per_atom": {"50 K": 37, "100 K": 34, "200 K": 17, "298 K": -9, "600 K": -132, "1000 K": -354}, "vibrational_entropy_J_per_K_mol_atoms": {"50 K": 3.0, "100 K": 9.4, "200 K": 21.4, "298 K": 30.1, "600 K": 46.7, "1000 K": 59.3}, "isochoric_heat_capacity_J_per_K_mol_atoms": {"50 K": 5.6, "100 K": 13.3, "200 K": 20.6, "298 K": 22.8, "600 K": 24.4, "1000 K": 24.7}, "isochoric_specific_heat_at_298_K_J_per_g_K": 0.383, "mean_on_site_force_constant_N_per_m": {"Zr": 167, "Se": 118, "S": 125}, "rms_displacement_along_one_axis_at_298_K_Å": {"Zr": 0.1, "Se": 0.092, "S": 0.092}, "rms_displacement_along_one_axis_at_0_K_Å": {"Zr": 0.042, "Se": 0.042, "S": 0.05}, "rms_displacement_by_axis_at_298_K_Å": {"Zr": {"a": 0.08, "b": 0.084, "c": 0.129}, "Se": {"a": 0.088, "b": 0.095, "c": 0.093}, "S": {"a": 0.086, "b": 0.093, "c": 0.097}}}, "structure": {"cell": {"a": 3.703, "b": 6.414, "c": 12.077}, "sites": [["Zr", "2a", 0, 0.0809, 0], ["Zr", "2a", 0, 0.4149, 0.4979], ["Se", "2a", 0, 0.7504, 0.3647], ["S", "2a", 0, 0.0827, 0.6166], ["S", "2a", 0, 0.4153, 0.1155], ["S", "2a", 0, 0.7496, 0.8797]], "relaxed_in": "r²SCAN+rVV10", "starting_structure": "a calculated one from the Open Quantum Materials Database"}, "ground_state": {"method": "r²SCAN+rVV10", "program": "dft", "energy_above_hull_meV_per_atom": 6, "magnetic_order": "none"}, "notes_on_the_results": {"notes": ["The optical frequencies at Γ are without the shift of the longitudinal modes, which takes none above the highest.", "The zone's boundary is listed only where a wave doubles the cell. The softest mode there has 52% of its kinetic energy on Zr, 26% on S and 21% on Se, and moves the atoms mostly along b.", "The spectrum has no gap wider than 6 cm⁻¹.", "The displacements are rough, since they rest on long waves that slide layers, chains or molecules past one another.", "The remaining notes are on the crystal's structure and ground state.", "At its size, the gap in r²SCAN+rVV10 is typically 20 to 40% too narrow, by our tests, and can be under half the real one."]}, "run_times": {"this_property": ["r²SCAN+rVV10 single point (12 atoms, 96 k-points): 27 s on 4 vCPUs (AMD EPYC).", "r²SCAN+rVV10 single point, 96 runs: from 10 s (12 atoms, 96 k-points) to 31 s (24 atoms, 48 k-points) on 16 vCPUs, summing to 29 min.", "r²SCAN DFPT permittivity and Born charges with their ground state (12 atoms, 80 k-points, 416-point k-mesh for the density and further k-points of its own for the field's response): 90 s on 16 vCPUs (AMD EPYC).", "phonopy, phonon spectrum and thermal properties from given force constants (12 atoms): 2 s on 4 vCPUs (AMD EPYC).", "phonopy, phonon density of states from given force constants (12 atoms): 2 s on 4 vCPUs (AMD EPYC).", "phonopy, phonon dispersion from given force constants (12 atoms): 1 s on 4 vCPUs (AMD EPYC).", "Together these used 8.3 vCPU-hours."]}}